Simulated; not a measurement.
{"formula": "Cu2GeTe4", "space_group": "I-42m", "property": "electric field gradients and quadrupole couplings", "method": {"name": "r²SCAN+rVV10", "program": "dft", "known_error": "In our tests on 74 crystals, 83 quadrupole couplings of various elements lay typically 10% from the measured ones, and within 25% four times in five, though small ones can be far off."}, "notes": ["The gradients are for atoms at rest. Vzz is the tensor's principal value of largest size. A coupling is the size of eQVzz/h, for the isotope's tabulated quadrupole moment Q (Stone, IAEA, INDC(NDS)-0833, 2021).", "Spin–orbit coupling is left out, which can move the gradients at and beside Te. In our tests it moved some heavy elements' by next to nothing, and Bi's in Bi₂Se₃ by over half."], "caution": "Some of these results are doubtful; see the notes after them.", "structure": {"cell": {"a": 5.877, "c": 11.064}, "sites": [["Cu", "4d", 0, 0.5, 0.25], ["Ge", "2a", 0, 0, 0], ["Te", "8i", 0.2304, 0.2304, 0.3774]], "relaxed_in": "r²SCAN+rVV10", "starting_structure": "a calculated one from the Alexandria database"}, "values": {"sites": {"Cu": {"Vzz_1e21_V_per_m2": -0.04}, "Ge": {"Vzz_1e21_V_per_m2": 0.17, "asymmetry": 0.0, "isotope": "73Ge", "quadrupole_coupling_size_MHz": 0.802, "highest_NQR_line_MHz": 0.134}, "Te": {"Vzz_1e21_V_per_m2": 37.8, "asymmetry": 0.1}}}, "ground_state": {"method": "r²SCAN+rVV10", "program": "dft", "energy_above_hull_meV_per_atom": 51, "magnetic_order": "none"}, "notes_on_the_results": {"notes": ["At Cu, a coarser mesh of k-points changes the gradient by 46%.", "By Löwdin's projections, Cu's d orbitals hold 9.72 electrons, and dxy + dx²−y² − (dxz + dyz)/2 − dz² is −0.02, with z along the axis of Vzz. These counts move charge from anions to cations, so they compare only between sites with like neighbours, and to about 0.03 electron. A positive imbalance makes Vzz more positive, but uneven p orbitals, which aren't counted, often outweigh it.", "At Ge and Te, a coarser mesh of k-points may change the gradient by up to a quarter, or by 0.04 × 10²¹ V/m² where it is small.", "At Cu the asymmetry comes out as 0.00, with Vzz along c, and 63Cu's coupling and highest NQR line as 0.196 and 0.098 MHz. Only Vzz is given as a value, and it shows only that the gradient is near zero, since in a metal so small a one may be mostly the k-mesh's noise."]}, "run_times": {"this_property": ["r²SCAN+rVV10 single point with electric field gradients, 2 runs (7 atoms): 16 s (972 k-points) and 21 s (2,000 k-points) on 16 vCPUs.", "r²SCAN+rVV10 single point (7 atoms, 432 k-points): 36 s on 4 vCPUs (AMD EPYC).", "Together these used 12 vCPU-minutes."]}}